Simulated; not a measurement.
{"formula": "AgZn2Te3", "space_group": "Cc", "property": "band gap", "method": {"name": "HSE06, without phonons or spin–orbit coupling, but for the values that name the coupling", "program": "dft", "known_error": "In our tests HSE06 closed several narrow gaps, of up to 0.3 eV, and an optical one of 0.75 eV. A zero can also be false where the real crystal has a lower symmetry."}, "notes": ["The calculation keeps the crystal's symmetry, so it could miss a gap that needs orbitals or charges to order, or atoms to pair."], "values": {"band_gap_eV": 0.0, "band_gap_with_spin_orbit_eV": 0.0}, "structure": {"cell": {"a": 7.536, "b": 13.097, "c": 7.398, "beta": 108.9}, "sites": [["Ag", "4a", 0, 0.0826, 0], ["Zn", "4a", 0.0002, 0.2526, 0.5048], ["Zn", "4a", 0.4982, 0.0833, 0.5038], ["Te", "4a", 0.1161, 0.4182, 0.378], ["Te", "4a", 0.1325, 0.0898, 0.3879], ["Te", "4a", 0.1316, 0.2556, 0.8804]], "relaxed_in": "r²SCAN+rVV10", "starting_structure": "a calculated one from the Alexandria database"}, "ground_state": {"method": "r²SCAN+rVV10", "program": "dft", "energy_above_hull_meV_per_atom": 79, "band_gap_eV": 0.0, "band_gap_with_spin_orbit_eV": 0.0, "magnetic_order": "none"}, "notes_on_the_results": {"notes": ["When HSE06 is made self-consistent with spin–orbit coupling, there is still no gap."]}, "run_times": {"this_property": ["HSE06 single point with band energies (12 atoms, 45 k-points, bands at 7 k-points): 82 s on 16 vCPUs (AMD EPYC).", "HSE06 single point (12 atoms, 45 k-points): 37 s on 16 vCPUs (AMD EPYC).", "r²SCAN+SOC single point with band energies (12 atoms, 100 k-points, with a search for the band edges over many further k-points): 44 s on 16 vCPUs (AMD EPYC).", "HSE06+SOC single point with band energies (12 atoms, 45 k-points, bands at 2 k-points): 4.6 min on 32 vCPUs (AMD EPYC).", "r²SCAN single point (12 atoms, 3×3×3 k-mesh): 15 s on 4 vCPUs (AMD EPYC).", "r²SCAN single point (12 atoms, 288 k-points): 23 s on 16 vCPUs (AMD EPYC).", "r²SCAN single point with band energies (12 atoms, 135 k-points, bands at 211 k-points): 39 s on 16 vCPUs (AMD EPYC).", "Together these used 3.5 vCPU-hours."]}}